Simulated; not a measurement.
{"formula": "Rb2NaVOF5", "space_group": "I4mm", "property": "relaxed structure and formation energy", "method": {"name": "r²SCAN+U (U = 1 eV on V)", "program": "dft", "known_error": "On oxides and halides with a U in our tests, it missed measured formation enthalpies by 0.03 eV per atom and volumes by 1% on average. Its competing phases and elements may have used any of our builds. Put on one zero, their energies agreed within 0.13 meV per atom in nine of ten, but about one magnetic run in fifty ended in another state."}, "notes": ["A learned potential took the relaxation's first steps, and DFT finished it. No distortion of lower symmetry was looked for, except any that an order of spins or orbitals brings, so the crystal may be unstable against one.", "The hull is built from a list of measured and predicted phases of these elements, in the same method. Most of those were relaxed by a learned potential and then loosely by DFT, which in a few left the potential's cell as it was.", "The energies of the metals with a U, and of O₂, F₂ and Cl₂, each have a shift that is fitted to measured formation enthalpies.", "In our tests on fluorides of Cr and Co, the method favoured the metal's higher valence by about 0.2 eV per metal atom, which bears on the energy above the hull.", "A label such as F1 counts that element's sites, in the structure's order.", "The formation energy is relative to bcc Rb, bcc Na, V's fitted energy, O₂'s fitted energy and F₂'s fitted energy.", "Our list of phases has no other structure of this formula, so none was compared.", "In our tests on five chlorides and bromides, the gap in r²SCAN with a U was up to 1.5 eV too narrow. We have tested no fluoride, whose gap may be several eV too narrow.", "r²SCAN+U can choose the wrong magnetic order, or give one to a crystal that really has none.", "A U can give moments to a compound with one d electron that really has none, as it does the metal SrVO₃, and VO₂, whose ions really pair."], "caution": "Some of these results are doubtful; see the notes after them.", "values": {"formation_energy_eV_per_atom": -3.06, "energy_above_hull_meV_per_atom": 0, "band_gap_eV": 2.34, "gap_is_direct": true, "least_direct_gap_eV": 2.34, "density_g_per_cm3": 3.96, "volume_Å3_per_atom": 14.91, "magnetic_order": "ferromagnetic", "kind_of_order_is_decided_in_this_method": false, "net_moment_μB_per_formula_unit": 1.0, "dimensions_of_bonding": 3, "is_polar": true, "nearest_neighbours_Å": {"V–O": 1.64, "V–F": 1.95, "Na–F": 2.27, "Rb–F": 2.93}, "neighbours": {"Rb": "10 F (4 at 2.93, 2 at 3.00 and 4 at 3.02 Å) and 2 O at 3.01 Å [RbF₁₀O₂ cuboctahedron]", "Na": "5 F (1 at 2.27 and 4 at 2.29 Å) and 1 O at 2.40 Å [NaF₅O octahedron]", "V": "1 O at 1.64 Å and 5 F (4 at 1.95 and 1 at 2.03 Å) [VOF₅ octahedron, uneven bonds, angles 84 to 96°]", "O": "1 V at 1.64 Å, 1 Na at 2.40 Å and 4 Rb at 3.01 Å", "F1": "1 V at 2.03 Å, 1 Na at 2.27 Å and 4 Rb at 3.00 Å", "F2": "1 V at 1.95 Å, 1 Na at 2.29 Å and 4 Rb (2 at 2.93 and 2 at 3.02 Å)"}, "shortest_distances_of_other_pairs_Å": {"Rb–V": 3.57, "Rb–Na": 3.64}, "lowest_mixture_of_other_formulas": [{"formula": "Rb2NaVF6", "space_group": "Fm-3m", "share_of_atoms": 0.5, "formation_energy_eV_per_atom": -3.198, "structure_is_from": "the Materials Project"}, {"formula": "Rb2VO2F3", "space_group": "Pnma", "share_of_atoms": 0.4, "formation_energy_eV_per_atom": -2.826, "structure_is_by_analogy": true}, {"formula": "NaF", "space_group": "Fm-3m", "share_of_atoms": 0.1, "formation_energy_eV_per_atom": -2.962, "structure_is_from": "the Materials Project"}], "energy_above_that_mixture_meV_per_atom": -34}, "structure": {"cell": {"a": 5.979, "c": 8.342}, "sites": [["Rb", "4b", 0, 0.5, 0], ["Na", "2a", 0, 0, 0.2486], ["V", "2a", 0, 0, 0.7335], ["O", "2a", 0, 0, 0.5369], ["F", "2a", 0, 0, 0.9765], ["F", "8c", 0.229, 0.229, 0.7574]], "relaxed_in": "r²SCAN+U (U = 1 eV on V)", "before_relaxation": {"source": "a calculated one from the Alexandria database", "space_group": "I4mm", "cell": {"a": 6.108, "c": 8.509}, "sites": [["Rb", "4b", 0, 0.5, 0], ["Na", "2a", 0, 0, 0.2501], ["V", "2a", 0, 0, 0.7354], ["O", "2a", 0, 0, 0.5373], ["F", "2a", 0, 0, 0.9755], ["F", "8c", 0.2285, 0.2285, 0.7576]]}}, "notes_on_the_results": {"notes": ["Another state ties with parallel spins, which are shown by convention.", "The lowest orders that were compared lie within 1 meV per magnetic atom of each other, so in this method the crystal would order only below about 10 K, if at all, unless other pairs of spins couple more strongly.", "Through its 1 O and 5 F, Na shares corners with 6 V. Through its 1 O and 5 F, V shares corners with 6 Na. That count leaves out Rb.", "The magnetic order is undecided, since the lowest states are too close to rank with confidence.", "The gap depends on the order: in r²SCAN+U and on the same k-points, another state, with opposed spins and no net moment, has a gap that is 0.10 eV wider.", "Occupations of the d shells' natural orbitals, out of 1 for each spin, with U = 1 eV on V: V, majority 0.99, 0.35, 0.27 × 2, 0.21 and minority 0.31, 0.21 × 2, 0.20, 0.09.", "The electrons with a U may settle in several states, and this is the lowest that a search found in this cell.", "The band gap is direct, at the zone-boundary point k = (0.5, 0.5, 0). Both edges of the gap belong to the majority spin. The valence bands are as high at the zone-boundary point k = (0.5, 0.5, 0.5), to within 0.01 eV. Here k is in the reciprocal axes of the conventional cell."]}, "run_times": {"relaxation_and_ground_state": ["The learned potential PET-OMat, first guess at the structure, which DFT may not use (10 atoms): 9 s on 4 vCPUs (Intel Xeon).", "r²SCAN+U single point, 11 runs: from 8 s (10 atoms, 75 k-points, light settings) to 36 s (10 atoms, 7×7×7 k-mesh, spin-polarised) on 4 vCPUs (Intel Xeon), summing to 3.4 min.", "r²SCAN+U single point (20 atoms, 192 k-points, spin-polarised): 33 s on 16 vCPUs (Intel Xeon).", "r²SCAN+U search for the lowest filling of the orbitals, 2 runs (10 atoms, 16 k-points, spin-polarised, light settings): 7 to 10 s each on 4 vCPUs (Intel Xeon).", "r²SCAN+U relaxation (10 atoms, 75 k-points, spin-polarised, 7 steps): 30 s on 4 vCPUs (Intel Xeon).", "r²SCAN+U single point with band energies (10 atoms, 384 k-points, bands at 60 k-points, spin-polarised): 15 s on 16 vCPUs (Intel Xeon).", "r²SCAN+U single point with band energies, 2 runs (10 atoms, 384 k-points, spin-polarised): 30 s (bands at 15 k-points) and 36 s (bands at 16 k-points) on 4 vCPUs (Intel Xeon).", "Together these used 35 vCPU-minutes."]}}